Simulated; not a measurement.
{"conductor": "Cu (fcc)", "boundary": "Σ3 (111)[1-10] symmetric tilt boundary (the coherent twin)", "disorientation_deg": 60.0, "guest": "Mo", "series": ["The resistance that guests add to the Σ3 (111)[1-10] symmetric tilt boundary of Cu (fcc)", "The resistance that Mo adds to conductors' grain boundaries"], "method": "Landauer transmission at zero bias between two semi-infinite perfect crystals, from plane-wave PAW DFT in our DFT code, in r²SCAN, PBEsol and LAK (the meta-GGA of Lebeda, Aschebrock and Kümmel), all on one structure. The junction's potential comes from a slab of 69 atoms, with about 15 Å or more of each crystal, k-points that span 38 Å or more, a Gaussian smearing of 0.1 eV and no search for lower electronic states. Each crystal's potential comes from a bulk run of its own. The plane waves fade out smoothly around 450 eV in r²SCAN, 360 eV in PBEsol and 570 eV in LAK. The conductance per area, G, is averaged over the electrons' energies at 300 K, with the atoms at rest, and is summed over 1,113 inequivalent k-points in r²SCAN, which the program refined. With G₁ and G₂ the perfect crystals' ballistic conductances, the specific resistance is 1/G − (1/G₁ + 1/G₂)/2, a formula that takes the arriving electrons' directions to be randomised. 1 fΩ m² is 10⁻¹⁵ Ω m². Those sizes and methods are of the cell with 6.02 guests per nm². The clean boundary has the same cutoffs, in its own repeat.", "structure_found_by": "The clean boundary is flat, ordered and at 0 K. 3,379 trials on interatomic potentials, ranked by the learned potential PET-MAD, proposed its forms. r²SCAN relaxed the best in a periodic bicrystal, whose boundaries are about 12 Å apart, and this is the lowest that ended soundly, or the simplest that ties with it. It was then set between two perfect crystals at r²SCAN's lattice, which were held at the offset of that bicrystal's grains, and r²SCAN relaxed the 19 Å between them again, in a slab with about 7 Å or more of each. At 1.51 guests per nm², a learned potential proposed the guest's sites, r²SCAN relaxed 2 of them, and the lowest sound one was taken. Each denser cell starts from that site in a smaller repeat, with no new search, so it needn't be the lowest form at its coverage, and whether it would form wasn't calculated. Every cell was relaxed as a bicrystal with guests at one of its two boundaries, whose grains could part and slide, and then between perfect crystals as the clean one was. The guests are an ordered array, and not a random one. The dilute guest had no moment over 0.1 μB, so no cell has spin.", "tests": "On 15 ordered grain boundaries in 11 conductors, 25 Å of each crystal in the slab changed the resistance by at most 0.5%. Relaxing a region about 10 Å thicker around each of those boundaries changed its resistance by at most 2%. As a second code, SIESTA with TBtrans repeated 200 of our smaller ordered boundaries in PBEsol, on the same structures and by the same formula. Of those, 95 had a guest, and 183 were drawn at random. It gave no result on 2 more. Our DFT code's whole resistance differed from SIESTA's by a median 1.3%, and by at most 20%. In seven null tests, in which the guest was the host's own atom in a shaken supercell, the resistance came within 1.5% of the clean boundary's, and our margin for a real change is twice that. Without the refined run, what the guests add in the main method moved by a median 0.2% of the clean boundary's resistance, and by at most 3%, in 51 cells of 19 cases. A null test at copper's coherent twin was then 3.6% off, so without that run the margin is 7% at a boundary that reflects under a tenth.", "lab_check": "We found no usable measurement of what a known amount of an impurity adds to a boundary's resistance. On elemental metals' clean boundaries this method missed its lab check, as in earlier studies, since real polycrystals resisted up to several times as much.", "the_dilute_site": {"about": "In r²SCAN, PBEsol and RPBE, on r²SCAN's structures, scaled to each method's lattice, at a fixed length and at 0 K. A negative energy favours the boundary over the guest's lowest site in the bulk. In 20 tests, twice the area moved such an energy by about 0.04 eV on average (3 to 6% of the mean size), and by 0.2 eV at most. The lab check above isn't of these energies.", "sort": "in place of Cu", "distance_from_the_boundary's_plane_A": 2.06, "segregation_energy_eV": {"r²SCAN": -0.02, "PBEsol": -0.02, "RPBE": -0.03}}, "by_coverage": [{"guests_per_nm2": 1.51, "guests'_spacing_along_their_rows_and_between_those_A": [8.8, 7.6], "doubts": ["Some of these results are doubtful; see the notes after them."], "results": {"r²SCAN": {"specific_resistance_fOhm_m2": 0.511, "conductance_per_fOhm_m2": 0.7097, "perfect_crystal's_ballistic_conductance_per_fOhm_m2": 1.11, "percent_of_channels_reflected": 36.3, "program's_estimate_of_the_k_sum's_error_in_the_conductance_percent": 0.9}, "PBEsol": {"specific_resistance_fOhm_m2": 0.517, "conductance_per_fOhm_m2": 0.707, "perfect_crystal's_ballistic_conductance_per_fOhm_m2": 1.11, "percent_of_channels_reflected": 36.5, "program's_estimate_of_the_k_sum's_error_in_the_conductance_percent": 0.9}, "LAK": {"specific_resistance_fOhm_m2": 0.507, "conductance_per_fOhm_m2": 0.712, "perfect_crystal's_ballistic_conductance_per_fOhm_m2": 1.11, "percent_of_channels_reflected": 36.1, "program's_estimate_of_the_k_sum's_error_in_the_conductance_percent": 0.8}}, "clean_boundary's_specific_resistance_fOhm_m2": {"r²SCAN": 0.0251, "PBEsol": 0.0267, "LAK": 0.0257}, "added_resistance_fOhm_m2": {"r²SCAN": 0.486, "PBEsol": 0.49, "LAK": 0.482}, "added_as_percent_of_the_clean": {"r²SCAN": 1936, "PBEsol": 1839, "LAK": 1877}, "agreement": "All 3 methods with a value have it raise the resistance, by 1839% to 1936%.", "in_r²SCAN": {"guest's_neighbours_within_1.25_times_its_shortest_bonds_A": {"Cu": [2.57, 2.57, 2.57, 2.57, 2.57, 2.57, 2.58, 2.58, 2.58, 2.58, 2.58, 2.58]}, "widening_over_the_clean_boundary_A": 0.04, "grains'_slide_from_the_start_A": 0.0, "largest_change_in_a_distance_under_3.5_A_from_the_start_A": 0.01, "guest's_Bader_charge_e": 0.57}, "notes_on_the_results": {"doubts": ["In r²SCAN and PBEsol and LAK this cell or the clean one lacks the second, refined self-consistent run, so their difference is less sure."]}}, {"guests_per_nm2": 3.01, "guests'_spacing_along_their_rows_and_between_those_A": [5.1, 6.6], "doubts": ["Some of these results are doubtful; see the notes after them."], "results": {"r²SCAN": {"specific_resistance_fOhm_m2": 0.914, "conductance_per_fOhm_m2": 0.5526, "perfect_crystal's_ballistic_conductance_per_fOhm_m2": 1.12, "percent_of_channels_reflected": 50.5, "program's_estimate_of_the_k_sum's_error_in_the_conductance_percent": 0.7}, "PBEsol": {"specific_resistance_fOhm_m2": 0.922, "conductance_per_fOhm_m2": 0.5497, "perfect_crystal's_ballistic_conductance_per_fOhm_m2": 1.12, "percent_of_channels_reflected": 50.7, "program's_estimate_of_the_k_sum's_error_in_the_conductance_percent": 0.7}, "LAK": {"specific_resistance_fOhm_m2": 0.907, "conductance_per_fOhm_m2": 0.5546, "perfect_crystal's_ballistic_conductance_per_fOhm_m2": 1.12, "percent_of_channels_reflected": 50.3, "program's_estimate_of_the_k_sum's_error_in_the_conductance_percent": 0.7}}, "clean_boundary's_specific_resistance_fOhm_m2": {"r²SCAN": 0.0251, "PBEsol": 0.0267, "LAK": 0.0257}, "added_resistance_fOhm_m2": {"r²SCAN": 0.889, "PBEsol": 0.896, "LAK": 0.881}, "added_as_percent_of_the_clean": {"r²SCAN": 3538, "PBEsol": 3360, "LAK": 3432}, "agreement": "All 3 methods with a value have it raise the resistance, by 3360% to 3538%.", "in_r²SCAN": {"guest's_neighbours_within_1.25_times_its_shortest_bonds_A": {"Cu": [2.53, 2.53, 2.55, 2.55, 2.56, 2.56, 2.59, 2.59, 2.59, 2.59, 2.59, 2.59]}, "widening_over_the_clean_boundary_A": 0.1, "grains'_slide_from_the_start_A": 0.02, "largest_change_in_a_distance_under_3.5_A_from_the_start_A": 0.09, "guest's_Bader_charge_e": 0.53}, "notes_on_the_results": {"doubts": ["In r²SCAN and PBEsol and LAK this cell or the clean one lacks the second, refined self-consistent run, so their difference is less sure."]}}, {"guests_per_nm2": 6.02, "guests'_spacing_along_their_rows_and_between_those_A": [4.4, 3.8], "doubts": ["Some of these results are doubtful; see the notes after them."], "results": {"r²SCAN": {"specific_resistance_fOhm_m2": 1.34, "conductance_per_fOhm_m2": 0.447, "perfect_crystal's_ballistic_conductance_per_fOhm_m2": 1.12, "percent_of_channels_reflected": 60.0, "program's_estimate_of_the_k_sum's_error_in_the_conductance_percent": 0.8}, "PBEsol": {"specific_resistance_fOhm_m2": 1.38, "conductance_per_fOhm_m2": 0.44, "perfect_crystal's_ballistic_conductance_per_fOhm_m2": 1.12, "percent_of_channels_reflected": 60.6, "program's_estimate_of_the_k_sum's_error_in_the_conductance_percent": 0.8}, "LAK": {"specific_resistance_fOhm_m2": 1.3, "conductance_per_fOhm_m2": 0.4548, "perfect_crystal's_ballistic_conductance_per_fOhm_m2": 1.12, "percent_of_channels_reflected": 59.2, "program's_estimate_of_the_k_sum's_error_in_the_conductance_percent": 0.8}}, "clean_boundary's_specific_resistance_fOhm_m2": {"r²SCAN": 0.0251, "PBEsol": 0.0267, "LAK": 0.0257}, "added_resistance_fOhm_m2": {"r²SCAN": 1.32, "PBEsol": 1.35, "LAK": 1.28}, "added_as_percent_of_the_clean": {"r²SCAN": 5241, "PBEsol": 5066, "LAK": 4974}, "agreement": "All 3 methods with a value have it raise the resistance, by 4974% to 5241%.", "in_r²SCAN": {"guest's_neighbours_within_1.25_times_its_shortest_bonds_A": {"Cu": [2.53, 2.53, 2.53, 2.53, 2.53, 2.53, 2.6, 2.6, 2.6, 2.61, 2.61, 2.61]}, "widening_over_the_clean_boundary_A": 0.2, "grains'_slide_from_the_start_A": 0.01, "largest_change_in_a_distance_under_3.5_A_from_the_start_A": 0.09, "guest's_Bader_charge_e": 0.56}, "notes_on_the_results": {"doubts": ["In r²SCAN and PBEsol and LAK this cell or the clean one lacks the second, refined self-consistent run, so their difference is less sure."]}}], "the_boundary": {"about": "In r²SCAN, for the clean boundary in the periodic bicrystal. A bond joins atoms within 3.05 Å. An atom is disturbed if its neighbours lie, as a root mean square, over a tenth of the shortest bond from their places in either grain. So small an energy is sensitive to the k-points. ", "lattice_constants_A": [3.576, 3.576, 3.576], "energy_J_m2": 0.024, "excess_volume_A3_per_A2": 0.0, "repeat's_area_A2": 5.5, "the_boundary's_plane_is": "a mirror", "disturbed_atoms_per_nm2": 18.1, "net_bonds_missing_per_nm2": 0.0, "shortest_distances_A": {"bicrystal": {"Cu–Cu": 2.53}, "bulk": {"Cu–Cu": 2.53}}}, "structure_at_6.02_guests_per_nm2": {"guest's_place_among_the_atoms_between_counted_from_0": 9, "repeat_in_the_plane_A": [[3.7926, 2.1896, 0.0], [-3.7926, 2.1896, 0.0]], "lower_crystal": {"fills_the_heights_below_A": 3.079, "vectors_A": [[1.2642, -2.1896, 0.0], [2.5284, 0.0, 0.0], [1.2642, -0.7299, 2.0644]], "atoms_A": [["Cu", -0.008, 2.196, 6.175]]}, "atoms_between_A": [["Cu", -1.272, 2.925, 4.099], ["Cu", 1.256, 2.925, 4.118], ["Cu", -0.008, 0.736, 4.119], ["Cu", -0.011, 2.197, 6.175], ["Cu", -2.533, 2.196, 6.175], ["Cu", 2.52, 2.191, 6.175], ["Cu", 1.244, 1.472, 8.247], ["Cu", -1.272, 1.452, 8.247], ["Cu", 0.003, 3.662, 8.247], ["Mo", -1.273, 2.925, 10.394], ["Cu", 1.255, 2.925, 10.403], ["Cu", -0.009, 0.736, 10.403], ["Cu", 0.003, 2.188, 12.552], ["Cu", -2.55, 2.188, 12.552], ["Cu", 2.519, 2.209, 12.552], ["Cu", -1.273, 2.925, 14.6], ["Cu", 1.255, 2.925, 14.638], ["Cu", -0.009, 0.735, 14.638], ["Cu", -0.014, 3.652, 16.689], ["Cu", 1.259, 1.462, 16.689], ["Cu", -1.274, 1.47, 16.689], ["Cu", -0.006, 2.192, 18.753], ["Cu", -2.542, 2.192, 18.753], ["Cu", 2.519, 2.199, 18.753], ["Cu", -1.274, 2.925, 20.809], ["Cu", -0.01, 0.735, 20.819], ["Cu", 1.255, 2.925, 20.819]], "upper_crystal": {"fills_the_heights_above_A": 21.848, "vectors_A": [[-1.2642, 2.1896, 0.0], [-2.5284, 0.0, 0.0], [-1.2642, 0.7299, 2.0644]], "atoms_A": [["Cu", -0.01, 2.195, 18.751]]}}, "notes_on_the_results": {"doubts": ["In r²SCAN the guest hardly binds to this boundary, if at all, so it wouldn't gather there. Its site lies 2.1 Å from the plane."]}, "run_times": ["r²SCAN relaxation between two leads, in our DFT code, 2 runs (15 to 45 atoms): 8 to 126 s each on 16 vCPUs (AMD EPYC, Intel Xeon 6975P-C).", "r²SCAN relaxation of a bicrystal and its third vector, in our DFT code (144 atoms): 264 s on 32 vCPUs (Intel Xeon).", "r²SCAN relaxation of a bicrystal and its third vector, in our DFT code (144 atoms): 11 s on one H200.", "r²SCAN relaxation between two leads, in our DFT code (180 atoms): 278 s on 32 vCPUs (AMD EPYC).", "r²SCAN transmission in our DFT code, in which at least one calculation stopped for want of memory (276 atoms): 1,186 s on 32 vCPUs (AMD EPYC 9755).", "r²SCAN transmission in our DFT code (276 atoms): 196 s on one H100.", "PBEsol transmission in our DFT code, 2 runs (138 to 276 atoms): 816 to 3,670 s each on 32 vCPUs (AMD EPYC, AMD EPYC 9755).", "LAK transmission in our DFT code, in which at least one calculation stopped for want of memory: 1,060 s on 32 vCPUs (AMD EPYC 9755).", "LAK transmission in our DFT code (276 atoms): 246 s on one H100.", "r²SCAN transmission in our DFT code, 2 runs (23 to 69 atoms): 49 to 1,227 s each on 16 vCPUs (AMD EPYC, Intel Xeon 6975P-C).", "PBEsol transmission in our DFT code, 2 runs (23 to 69 atoms): 35 to 1,497 s each on 16 vCPUs (AMD EPYC 9755, Intel Xeon).", "LAK transmission in our DFT code, 2 runs (23 to 69 atoms): 79 to 1,433 s each on 16 vCPUs (Intel Xeon, Intel Xeon 6975P-C).", "r²SCAN relaxation of a bicrystal and its third vector, in our DFT code, 4 runs (36 to 72 atoms): 10 to 196 s each on 16 vCPUs (AMD EPYC, Intel Xeon 6975P-C).", "r²SCAN relaxation between two leads, in our DFT code (90 atoms): 17 s on one H100.", "r²SCAN transmission in our DFT code (138 atoms): 1,538 s on 32 vCPUs (AMD EPYC 9755).", "LAK transmission in our DFT code (138 atoms): 1,906 s on 32 vCPUs (AMD EPYC 9755)."]}